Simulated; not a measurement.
{"formula": "Y3Pt5", "space_group": "Cmcm", "property": "plasma frequency and Fermi velocity", "method": {"name": "r²SCAN", "program": "The DFT code and BoltzTraP2 26.3.1", "known_error": "In our tests on 28 metals, its plasma frequencies missed the measured ones by 13% in the median and were mostly too high, most of all in the magnets Fe and FeSn, at 1.7 and 2.6 times the measured."}, "notes": ["BoltzTraP2 interpolated the bands from 333 irreducible k-points. The sums over the Fermi surface are at 300 K, without spin–orbit coupling. The plasma frequency is Drude's, unscreened. All electrons are taken to have one mean free path λ, which isn't calculated. Correlations that make electrons heavier are left out."], "values": {"plasma_frequency_eV": 3.4, "rms_fermi_velocity_1e5_m_per_s": 5.07, "resistivity_times_mean_free_path_1e-16_ohm_m2": 22.9, "lowest_plasma_frequency_eV": 3.3, "highest_plasma_frequency_eV": 3.5, "resistivity_times_mean_free_path_along_best_axis_1e-16_ohm_m2": 22.0, "resistivity_times_mean_free_path_along_worst_axis_1e-16_ohm_m2": 24.5}, "structure": {"cell": {"a": 9.11, "b": 7.145, "c": 9.678}, "sites": [["Y", "4c", 0, 0.1248, 0.25], ["Y", "8e", 0.2981, 0, 0], ["Pt", "4c", 0, 0.5292, 0.25], ["Pt", "8f", 0, 0.1803, 0.5501], ["Pt", "8g", 0.225, 0.7859, 0.25]], "relaxed_in": "r²SCAN", "starting_structure": "a calculated one from the Alexandria database"}, "ground_state": {"method": "r²SCAN", "program": "dft", "energy_above_hull_meV_per_atom": 9, "magnetic_order": "none"}, "notes_on_the_results": {"notes": ["The plasma frequency is 3.50 eV along a, 3.42 along c and 3.30 along b, with a root mean square of 3.40. On their own k-mesh, these sums have 0.34 states per eV and atom at the Fermi level.", "The resistivity times λ is 22.0 × 10⁻¹⁶ Ω m² along a, 22.3 along c and 24.5 along b, with a harmonic mean of 22.9."]}, "run_times": {"this_property": ["r²SCAN single point with band energies, 5 runs (16 atoms, 144 k-points): from 11 s (bands at 55 k-points) to 48 s (bands at 320 k-points) on 16 vCPUs, summing to 2.7 min.", "BoltzTraP2, band interpolation and Boltzmann transport, 3 runs (16 atoms, 6 bands): from 3 s (55 irreducible k-points) to 4 s (333 irreducible k-points) on 4 vCPUs (AMD EPYC), summing to 10 s.", "Together these used 43 vCPU-minutes."]}}